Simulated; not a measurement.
{"formula": "In2Po3", "space_group": "Imm2", "property": "optical response and colour of a metal", "method": {"name": "r²SCAN+rVV10", "program": "dft", "known_error": "In our tests on 21 metals, its reflectance near 633 nm missed the measured one by 4 percentage points in the median, but by 19 to 28 in copper, TiN and AuAl₂, and in an earlier test by 38 in VN."}, "notes": ["The spectrum is that of independent particles, without local fields or spin–orbit coupling. The free electrons' damping isn't calculated, but taken as 0.1 eV. The transitions between bands are smeared by 0.1 eV, and their lifetimes, which would smooth peaks and dips, are left out.", "A reflectance is a flat surface's at normal incidence, and the colour is that of its mirror reflection in daylight. They and ε are means over polarisations. The film is free-standing and has that mean ε, and the sunlight is AM1.5G. The sphere is far smaller than the wavelength, and a value for a range is a mean over photon energy. The dip is the lowest clear local minimum from 390 to 750 nm, and its place is only rough.", "The remaining notes are on the crystal's structure and ground state.", "Nearly all the compounds of Po from which the hull is built are copies of like elements' compounds, so a missing competing phase is likelier than usual."], "caution": "Some of these results are doubtful; see the notes after them.", "structure": {"cell": {"a": 4.491, "b": 13.484, "c": 6.347}, "sites": [["In", "4d", 0, 0.161, 0], ["Po", "2a", 0, 0, 0.288], ["Po", "4d", 0, 0.3554, 0.201]], "relaxed_in": "r²SCAN+rVV10", "starting_structure": "a guess, made by putting other elements into another crystal's structure, with its cell estimated from like compounds, by learned potentials and a fit to DFT's volumes"}, "values": {"unscreened_plasma_energy_of_free_electrons_eV": null, "polarisation_of_plasmon_and_onset": "none, as they are those of the mean ε", "lowest_plasmon_eV": null, "interband_onset_eV": null, "reflectance_percent": {"450 nm": 37, "550 nm": 40, "633 nm": 40, "650 nm": 39}, "permittivity_at_633_nm": {"ε1": 13, "ε2": 11}, "dip_in_reflectance": {"wavelength_nm": 420, "reflectance_percent": 35}, "interband_ε2": {"0.5 eV": 2.3, "0.75 eV": 3.1, "1 eV": 4.5, "1.25 eV": 6.1, "1.5 eV": 7.2, "2 eV": 11, "3 eV": 9.4, "5 eV": 9.2}, "colour_CIELAB": {"L*": 69, "a*": -1, "b*": 4, "C*": 4}, "sunlight_absorbed_by_an_opaque_piece_percent": 62, "daylight_through_a_10_nm_film_percent": 34, "width_of_hyperbolic_range_eV": 0.0, "absorption_of_a_small_sphere_in_water_um2_per_um3": {"400 to 700 nm": 9.8, "700 to 1350 nm": 2.6}, "mean_interband_ε2_from_800_to_2500_nm": 4.8}, "ground_state": {"method": "r²SCAN+rVV10", "program": "dft", "energy_above_hull_meV_per_atom": 8, "magnetic_order": "none"}, "notes_on_the_results": {"notes": ["In this method it is a semimetal, whose few free carriers depend on how the Fermi level is smeared. Their plasma energy comes out about 0.4 eV (0.6 along a, 0.3 along b and 0.3 along c), which is too rough to count as a value, and the plasmon gets none either.", "Up to 8 eV, the mean ε₂ of the transitions between bands has local peaks of 12 at 2.2 eV and 16 at 3.5 eV. It is already over 1 at 0.3 eV, the lowest energy that is looked at, so no onset is given.", "At 633 nm, depending on the polarisation, it reflects 36% along a, 45% along b and 37% along c, a contrast of 9 points.", "The absorption of a small sphere of it in water has no strong, clear peak between 0.5 and 5 eV, but rises to 52 μm² per μm³ by 5 eV. The sphere's plasmon needs ε₁ near −3.5 and a small ε₂.", "From 3.63 eV to 5.45 eV, ε₁ is negative for one polarisation and positive for another. But to count as hyperbolic it has to be larger in size than ε₂ in both, and no such range is 0.05 eV wide. Within that stretch it comes nearest at 3.88 eV, where ε is 3.0 + 8.4i along a, −3.2 + 13i along b and 2.3 + 13i along c.", "The remaining notes are on the crystal's structure and ground state.", "The ground state's bands, in r²SCAN+rVV10, touch or overlap only slightly, and that functional can close a real gap."]}, "run_times": {"this_property": ["r²SCAN+rVV10 single point with independent-particle optics (5 atoms, 320 k-points, 51 empty bands, k·p interpolation between the k-points): 18 min on 4 vCPUs (Intel Xeon)."]}}